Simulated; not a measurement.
{"material": "amorphous SiO₂/largely crystalline HfO₂ with an oxide layer of 50% Mo and 50% Yb", "family": "dipole layers between amorphous silica and largely crystalline hafnia", "design": {"dopant": "Yb", "codopant": "Mo", "share": 50}, "added_cations_1e14_per_cm2": {"Mo": 3.63, "Yb": 3.63}, "method": "Learned potentials made this structure. NEP89 quenched the two films, and PET-MAD relaxed them, and then, with every mass set to 25 u, melted the middle of the stack at 5000 K, held it at 3200 K for 4.5 ps, cooled it to 1400 K in 9 ps and then to 100 K, and relaxed it. r²SCAN in VASP at 420 eV (PAW, Γ point, dipole correction) then relaxed it for up to 12 steps, towards 0.12 eV/Å. Atoms tagged 0 stayed where the potentials put them, and those tagged 2 moved as one body. A threshold shift is the vacuum step of a blank, which is the same stack with a layer of HfO₂, less this stack's. The learned potential is poor for open 4f shells, so it melted Lu in place of Yb, and only the DFT relaxation tells the two apart. There Yb is trivalent, with its 4f electrons held in the core, so their levels are left out of the gap. Our DFT code has no PAW file of Eu, Gd or Yb with 4f in the core, so VASP calculated these cells. The undoped ones are our DFT code's.", "check_against_measurements": "This method missed its check: for six elements, differences between mean shifts were 0.32 V off, where 0.25 was allowed and predicting no change gives 0.44. That supports a large change's direction, and not its size. The other quantities are unchecked. No measured shift was compared for Mo. No measured shift was compared for Yb.", "limits": "There is no silicon channel, gate metal or fixed charge, and the layer was put at the interface by hand. The potentials have no explicit long-range electrostatics. PET-MAD's energies favour large dipoles more than r²SCAN's do, so it probably exaggerates differences between layers. The slab's free faces can set its gap. The melt's height is fixed by an assumed volume for each oxide, which the added thickness mostly repeats.", "note": "This is one small glass. Its step scatters from glass to glass by 0.6 to 1.2 V, depending on the layer, so only the mean of many is a prediction. A state's shares are of its weight inside VASP's PAW spheres, and another division would give other shares.", "zero_of_the_shifts": "The blank only adds HfO₂ to HfO₂, which should shift nothing, yet its vacuum step lies 0.26 ± 0.05 V from that of the stack with no layer, for an unknown cause. So the zero of these shifts is unsure by about that much, and those from the blank were mostly more negative than the measured ones. This layer's mean shift is negative from the blank and positive from the stack with no layer, so the calculation doesn't show which way it moves a threshold.", "threshold_shift_of_all_cells_V": {"mean": -0.118, "standard_error": 0.078, "cells": 128, "mean_from_the_stack_with_no_layer": 0.147}, "r2SCAN": {"vacuum_step_hafnia_less_silica_eV": -2.499, "slab_gap_eV": 2.145, "highest_filled_state_shares": {"Si": 0.0, "O": 0.9, "Hf": 0.02, "Yb": 0.08, "Mo": 0.0}, "lowest_empty_state_shares": {"Si": 0.0, "O": 0.25, "Hf": 0.03, "Yb": 0.03, "Mo": 0.69}, "threshold_shift_V": 0.417, "largest_force_left_eV_per_angstrom": 0.212, "dopants": {"Mo": {"effective_coordination_number": 4.04, "oxygen_bond_angstrom": 1.803, "share_of_its_oxygens_on_Si": 0.12, "share_of_its_oxygens_on_Hf": 0.41}, "Yb": {"effective_coordination_number": 4.64, "oxygen_bond_angstrom": 2.176, "share_of_its_oxygens_on_Si": 0.32, "share_of_its_oxygens_on_Hf": 0.37}}, "Si_O_Si_bridges": 44, "oxygens_on_one_Si": 8, "O_O_bonds": 0}, "structure_from_the_learned_potentials": {"cell_angstrom": [10.5, 10.5, 30.0], "elements": "Si Si Si O O Si O Si O O O O O Si O Si O Si O O O Si O O Si O O O O O Si Si Si O Si Si O Si O O O O Si O Si O O O O O Si Si O O O Si Si O O O Si O O Si O O O O O O O O Hf O O O Hf O O O O O O O O O O O Hf Hf O O O O Hf O Hf Hf Hf Hf Hf O O O O Hf O Hf O Hf Hf O O O O Hf O O Hf O Hf Hf Hf O O Hf Hf O Hf Hf O O O O Hf O O O O O O O O O O O O Yb O O O Mo O O O Mo O O Yb O Yb O O O O Mo Yb O O Mo", "tags": "10000010011110101010001000001111110011000001101000111111111011110110100012221221221222211111122111212121121212221121112221122111221221211122122111111111111111111111111111", "positions_angstrom": [[6.461, 3.379, 11.608], [4.351, 6.326, 8.879], [2.448, 8.462, 8.031], [2.838, 4.144, 6.19], [7.627, 9.33, 5.333], [5.653, 1.527, 7.78], [5.019, 0.846, 9.135], [7.677, 0.293, 6.027], [6.146, 0.677, 6.461], [3.114, 10.383, 13.911], [8.491, 6.801, 12.639], [3.899, 6.178, 10.424], [7.356, 8.564, 11.056], [7.079, 5.138, 6.133], [8.708, 0.034, 12.814], [1.261, 4.443, 6.44], [3.681, 4.793, 12.577], [0.442, 7.311, 6.381], [4.897, 9.071, 10.54], [1.574, 8.473, 6.647], [0.241, 3.421, 5.639], [9.214, 2.897, 5.956], [4.598, 2.735, 14.52], [8.537, 1.519, 5.296], [8.112, 7.9, 5.963], [5.745, 7.101, 8.721], [7.882, 7.853, 7.584], [10.353, 6.924, 7.832], [10.408, 3.6, 10.205], [0.854, 10.456, 12.466], [0.312, 7.281, 9.398], [10.133, 0.823, 13.068], [8.448, 7.366, 11.139], [0.937, 5.97, 10.102], [7.291, 6.694, 8.573], [4.309, 4.074, 6.869], [6.122, 9.875, 12.886], [7.395, 10.448, 13.72], [3.362, 9.729, 8.378], [4.557, 2.524, 7.181], [8.149, 4.062, 5.571], [8.451, 0.153, 7.445], [8.473, 1.536, 8.313], [9.792, 7.93, 10.459], [4.026, 10.248, 9.81], [7.405, 5.312, 7.725], [1.437, 8.42, 9.279], [3.285, 7.091, 7.945], [7.002, 2.208, 8.383], [9.685, 7.836, 5.528], [5.91, 8.747, 11.73], [9.318, 2.612, 10.803], [7.942, 6.312, 9.991], [5.322, 4.037, 10.682], [7.892, 3.386, 10.908], [5.945, 2.438, 13.705], [2.4, 9.958, 12.46], [9.076, 1.351, 9.794], [9.875, 2.171, 12.218], [4.376, 4.826, 8.304], [3.828, 4.628, 10.998], [6.614, 3.892, 13.211], [2.569, 3.906, 10.248], [1.139, 4.433, 9.659], [0.984, 4.418, 8.06], [3.047, 0.151, 11.06], [5.544, 7.442, 12.694], [9.368, 2.627, 7.553], [6.884, 1.325, 14.449], [7.318, 6.586, 5.398], [1.026, 5.926, 5.803], [5.529, 4.662, 5.943], [4.058, 1.081, 18.965], [3.72, 6.377, 22.881], [6.207, 1.131, 24.64], [3.72, 9.877, 22.883], [9.076, 6.408, 20.138], [6.25, 6.378, 22.683], [1.003, 6.373, 22.704], [5.063, 4.52, 20.916], [6.206, 4.628, 24.638], [3.408, 1.123, 24.701], [5.151, 9.854, 19.174], [8.647, 8.125, 24.704], [0.962, 4.624, 24.66], [6.207, 8.134, 24.633], [8.977, 2.87, 22.889], [0.499, 6.869, 19.077], [8.975, 1.075, 19.196], [3.728, 8.439, 19.485], [5.094, 8.185, 21.087], [2.336, 4.445, 20.964], [8.759, 0.634, 16.944], [6.249, 9.884, 22.679], [2.259, 6.374, 24.284], [7.741, 0.918, 20.864], [0.887, 3.01, 20.385], [3.576, 4.276, 19.339], [10.094, 1.122, 23.184], [0.904, 9.708, 20.594], [7.5, 9.875, 24.268], [3.508, 6.337, 19.778], [1.004, 9.875, 22.703], [7.542, 7.763, 20.421], [0.532, 6.443, 16.402], [2.259, 2.873, 24.284], [10.214, 7.996, 21.127], [10.092, 4.622, 23.186], [7.664, 9.899, 18.792], [7.5, 6.375, 24.271], [2.259, 9.874, 24.284], [8.976, 9.873, 22.887], [2.636, 2.402, 19.609], [0.011, 1.138, 20.98], [6.252, 2.873, 22.681], [6.492, 2.814, 20.466], [7.782, 2.629, 19.033], [5.175, 1.178, 20.925], [7.5, 2.871, 24.27], [3.407, 8.124, 24.7], [4.838, 4.627, 23.164], [3.278, 9.802, 15.817], [5.977, 6.372, 20.518], [1.004, 2.868, 22.702], [3.722, 2.876, 22.885], [1.604, 6.321, 20.712], [6.583, 9.773, 20.584], [8.831, 8.175, 16.971], [4.837, 8.128, 23.162], [4.84, 1.127, 23.164], [3.204, 8.179, 17.533], [0.963, 8.126, 24.661], [8.646, 4.621, 24.702], [0.01, 2.305, 18.679], [10.093, 8.125, 23.186], [10.297, 4.858, 20.951], [10.35, 9.825, 18.927], [9.078, 5.465, 18.281], [0.964, 1.126, 24.661], [8.65, 1.121, 24.702], [2.201, 2.74, 15.922], [8.977, 6.374, 22.892], [3.406, 4.626, 24.699], [5.511, 7.168, 18.509], [1.851, 2.982, 13.248], [2.579, 10.203, 19.521], [10.238, 3.795, 16.366], [0.421, 1.599, 16.444], [7.518, 5.109, 20.436], [5.066, 2.918, 18.919], [2.66, 5.296, 14.785], [7.76, 9.579, 16.954], [5.84, 1.938, 12.131], [3.91, 0.69, 17.04], [1.533, 4.519, 18.518], [2.858, 3.548, 14.469], [1.39, 9.987, 16.331], [4.009, 5.337, 17.304], [3.504, 6.808, 13.32], [7.738, 9.272, 14.825], [7.149, 7.277, 14.118], [6.061, 9.237, 16.724], [2.5, 8.348, 12.449], [6.146, 6.386, 15.857], [4.034, 7.801, 15.294], [4.74, 6.854, 16.85], [0.53, 8.392, 17.446], [2.301, 8.208, 20.936], [10.276, 1.173, 14.601], [0.13, 5.087, 17.446]]}, "structure_after_r2SCAN": {"cell_angstrom": [10.5, 10.5, 30.0], "elements": "Si Si Si O O Si O Si O O O O O Si O Si O Si O O O Si O O Si O O O O O Si Si Si O Si Si O Si O O O O Si O Si O O O O O Si Si O O O Si Si O O O Si O O Si O O O O O O O O Hf O O O Hf O O O O O O O O O O O Hf Hf O O O O Hf O Hf Hf Hf Hf Hf O O O O Hf O Hf O Hf Hf O O O O Hf O O Hf O Hf Hf Hf O O Hf Hf O Hf Hf O O O O Hf O O O O O O O O O O O O Yb O O O Mo O O O Mo O O Yb O Yb O O O O Mo Yb O O Mo", "tags": "10000010011110101010001000001111110011000001101000111111111011110110100012221221221222211111122111212121121212221121112221122111221221211122122111111111111111111111111111", "positions_angstrom": [[6.422, 3.433, 11.563], [4.351, 6.326, 8.879], [2.448, 8.462, 8.031], [2.838, 4.144, 6.19], [7.627, 9.33, 5.333], [5.653, 1.527, 7.78], [5.024, 0.844, 9.136], [7.677, 0.293, 6.027], [6.146, 0.677, 6.461], [2.938, 10.447, 13.803], [8.456, 6.863, 12.619], [3.861, 6.195, 10.43], [7.296, 8.576, 11.017], [7.079, 5.138, 6.133], [8.566, 0.109, 12.693], [1.261, 4.443, 6.44], [3.682, 4.761, 12.535], [0.442, 7.311, 6.381], [4.799, 9.035, 10.507], [1.574, 8.473, 6.647], [0.241, 3.421, 5.639], [9.214, 2.897, 5.956], [4.464, 2.834, 14.458], [8.537, 1.519, 5.296], [8.112, 7.9, 5.963], [5.745, 7.101, 8.721], [7.882, 7.853, 7.584], [10.353, 6.924, 7.832], [10.377, 3.627, 10.19], [0.719, 10.524, 12.348], [0.298, 7.302, 9.395], [10.0, 0.87, 12.98], [8.424, 7.414, 11.113], [0.904, 5.986, 10.118], [7.291, 6.694, 8.573], [4.309, 4.074, 6.869], [5.969, 10.005, 12.714], [7.236, 10.52, 13.574], [3.362, 9.729, 8.378], [4.557, 2.524, 7.181], [8.149, 4.062, 5.571], [8.451, 0.153, 7.445], [8.473, 1.536, 8.313], [9.769, 7.978, 10.437], [3.999, 10.266, 9.788], [7.405, 5.312, 7.725], [1.441, 8.422, 9.282], [3.285, 7.091, 7.945], [7.002, 2.208, 8.383], [9.685, 7.836, 5.528], [5.848, 8.769, 11.679], [9.269, 2.663, 10.776], [7.944, 6.325, 9.992], [5.32, 4.107, 10.613], [7.842, 3.426, 10.86], [5.817, 2.518, 13.654], [2.265, 10.019, 12.339], [9.063, 1.37, 9.803], [9.77, 2.269, 12.224], [4.376, 4.826, 8.304], [3.81, 4.618, 10.952], [6.56, 3.944, 13.172], [2.54, 3.914, 10.229], [1.11, 4.452, 9.65], [0.984, 4.418, 8.06], [2.982, 0.207, 10.99], [5.519, 7.496, 12.704], [9.368, 2.627, 7.553], [6.733, 1.367, 14.372], [7.318, 6.586, 5.398], [1.026, 5.926, 5.803], [5.529, 4.662, 5.943], [3.646, 1.085, 18.762], [3.263, 6.372, 22.574], [5.75, 1.126, 24.333], [3.263, 9.872, 22.575], [8.625, 6.409, 19.84], [5.793, 6.373, 22.376], [0.546, 6.368, 22.397], [4.63, 4.521, 20.648], [5.749, 4.624, 24.33], [2.951, 1.119, 24.393], [4.734, 9.848, 18.905], [8.19, 8.12, 24.396], [0.505, 4.619, 24.353], [5.75, 8.129, 24.326], [8.52, 2.866, 22.581], [0.044, 6.869, 18.787], [8.57, 1.101, 18.945], [3.3, 8.436, 19.216], [4.657, 8.181, 20.803], [1.919, 4.444, 20.722], [8.427, 0.681, 16.736], [5.792, 9.879, 22.372], [1.802, 6.37, 23.976], [7.275, 0.95, 20.586], [0.48, 3.031, 20.126], [3.167, 4.27, 19.078], [9.637, 1.117, 22.876], [0.475, 9.698, 20.305], [7.043, 9.871, 23.961], [3.106, 6.329, 19.536], [0.547, 9.871, 22.395], [7.089, 7.743, 20.123], [0.126, 6.445, 16.122], [1.802, 2.868, 23.976], [9.752, 7.997, 20.83], [9.634, 4.617, 22.879], [7.293, 9.901, 18.58], [7.043, 6.37, 23.963], [1.802, 9.87, 23.977], [8.519, 9.868, 22.579], [2.213, 2.415, 19.332], [-0.444, 1.127, 20.699], [5.794, 2.869, 22.373], [6.088, 2.831, 20.185], [7.415, 2.667, 18.788], [4.731, 1.168, 20.671], [7.042, 2.867, 23.962], [2.95, 8.12, 24.392], [4.381, 4.622, 22.857], [2.998, 9.782, 15.653], [5.531, 6.371, 20.235], [0.547, 2.864, 22.394], [3.265, 2.871, 22.577], [1.172, 6.296, 20.405], [6.153, 9.777, 20.299], [8.436, 8.173, 16.745], [4.38, 8.124, 22.855], [4.382, 1.122, 22.856], [2.758, 8.136, 17.297], [0.506, 8.121, 24.353], [8.189, 4.617, 24.394], [-0.371, 2.305, 18.443], [9.636, 8.12, 22.878], [9.855, 4.86, 20.664], [9.978, 9.832, 18.63], [8.623, 5.483, 17.99], [0.506, 1.121, 24.353], [8.192, 1.116, 24.395], [1.972, 2.898, 15.787], [8.52, 6.369, 22.584], [2.949, 4.621, 24.391], [5.082, 7.199, 18.237], [1.752, 3.051, 13.107], [2.181, 10.213, 19.321], [9.904, 3.789, 16.168], [0.283, 1.626, 16.33], [7.068, 5.107, 20.165], [4.664, 2.906, 18.687], [2.521, 5.423, 14.609], [7.421, 9.647, 16.732], [5.717, 2.029, 12.075], [3.487, 0.726, 16.858], [1.099, 4.564, 18.355], [2.725, 3.652, 14.34], [1.104, 9.973, 16.119], [3.617, 5.252, 17.131], [3.406, 6.845, 13.091], [7.554, 9.301, 14.642], [7.129, 7.226, 14.111], [5.712, 9.427, 16.425], [2.374, 8.411, 12.317], [5.791, 6.311, 15.697], [3.746, 7.814, 15.095], [4.336, 6.772, 16.603], [0.153, 8.393, 17.147], [1.838, 8.179, 20.625], [10.12, 1.175, 14.522], [-0.278, 5.121, 17.217]]}, "run_times": ["melt and quench of 2 cells with the learned potential PET-MAD, 64 runs (170 atoms): 2,215 to 4,688 s each on 4 vCPUs (AMD EPYC, Intel Xeon).", "r²SCAN relaxation in VASP, 128 runs (170 atoms): 1,305 to 7,396 s each on 16 vCPUs (AMD EPYC, Intel Xeon).", "HSE06 single point in VASP, 4 runs (170 atoms): 1,923 to 3,424 s each on 16 vCPUs (AMD EPYC, Intel Xeon)."]}